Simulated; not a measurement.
{"formula": "Ag3PO4", "space_group": "P-43n", "property": "relaxed structure and ground state", "method": {"name": "PBE", "program": "dft", "in_general": "The crystal is relaxed with density functional theory in a plane-wave PAW code, using PBE, a GGA functional, with spin. DFT starts from a learned potential's guess (PET-MAD or PET-OMat) where that lies near the starting structure, and from the starting structure too where the guess goes far. A few collinear magnetic orders are tried wherever a moment survives, and the relaxation keeps the starting symmetry unless such an order lowers it. All this is at 0 K, for perfectly ordered crystals, without zero-point energy, spin–orbit coupling, a Hubbard U or long-range dispersion forces."}, "structure": {"cell": {"a": 6.109}, "sites": [["Ag", "6c", 0.25, 0.5, 0], ["P", "2a", 0, 0, 0], ["O", "8e", 0.1483, 0.1483, 0.1483]], "relaxed_in": "PBE", "starting_structure": "a measured one from the Crystallography Open Database", "before_relaxation": {"space_group": "P-43n", "cell": {"a": 6.026}, "sites": [["Ag", "6c", 0.25, 0.5, 0], ["P", "2a", 0, 0, 0], ["O", "8e", 0.1486, 0.1486, 0.1486]]}}, "values": {"volume_Å3_per_atom": 14.25, "density_g_per_cm3": 6.1, "formation_energy_eV_per_atom": -1.041, "band_gap_eV": 0.16, "least_direct_gap_eV": 0.28, "magnetic_order": "none"}, "measured": ["Measured at an unlisted temperature: a = 6.026 Å (Masse et al., Zeitschrift für Kristallographie 144, 76, 1976; COD 1007043). The relaxed volume is 4.2% larger. In the measured cell, the relaxed fractional coordinates put every atom within 0.01 Å of its measured place."], "notes_on_the_results": {"notes": ["Relaxed Ag₃PO₄: space group P-43n, 16 atoms in the primitive cell, 14.25 Å³ per atom, 6.10 g/cm³", "Neighbours: Ag has 4 O at 2.41 Å and 2 Ag at 3.05 Å [AgO₄, with angles of 94 and 150°]. P has 4 O at 1.57 Å. O has 1 P at 1.57 Å and 3 Ag at 2.41 Å.", "Formation energy: −1.041 eV per atom, from fcc Ag (space group Fm-3m), black P (space group Cmce; measured enthalpies usually start from red P or else from white P, which lies higher) and O₂ molecules.", "Magnetism: no moments. No lower state came from starting with parallel or opposed spins.", "Band gap (PBE): 0.16 eV, indirect, from M to Γ. The least direct gap is 0.28 eV, at Γ."]}, "run_times": {"this_calculation": ["PBE single point, 5 runs (16 atoms): from 6 s (54 k-points, light settings) to 17 s (256 k-points) on 4 vCPUs (Intel Xeon), summing to 62 s.", "PBE relaxation (16 atoms, 5×5×5 k-mesh, 5 steps): 20 s on 4 vCPUs (Intel Xeon).", "PBE single point with band energies, 3 runs (16 atoms, 5×5×5 k-mesh): from 10 s (bands at 6 k-points) to 21 s (bands at 36 k-points) on 4 vCPUs (Intel Xeon), summing to 50 s.", "Together these used 8.8 vCPU-minutes."]}}